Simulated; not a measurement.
{"formula": "YIr4Si2", "space_group": "P4_2/mnm", "property": "electric field gradients and quadrupole couplings", "method": {"name": "r²SCAN", "program": "dft", "known_error": "These runs use's own PAW data, which differ from the ground state's."}, "notes": ["The gradients are for atoms at rest. Vzz is the tensor's principal value of largest size. A coupling is the size of eQVzz/h, for the isotope's tabulated quadrupole moment Q (Stone, IAEA, INDC(NDS)-0833, 2021).", "Spin–orbit coupling is left out, which can move the gradients at and beside Ir. In our tests it moved some heavy elements' by next to nothing, and Bi's in Bi₂Se₃ by over half."], "caution": "Some of these results are doubtful; see the notes after them.", "values": {"sites": {"Y": {"Vzz_1e21_V_per_m2": 5.69, "asymmetry": 0.88}, "Ir": {"Vzz_1e21_V_per_m2": -14.7, "asymmetry": 0.4, "Vzz_axis": "at right angles to c", "isotope": "191Ir", "quadrupole_coupling_size_MHz": 291, "highest_NQR_line_MHz": 149}, "Si": {"Vzz_1e21_V_per_m2": 2.43, "asymmetry": 0.51}}}, "structure": {"cell": {"a": 7.577, "c": 3.813}, "sites": [["Y", "2a", 0, 0, 0], ["Ir", "8i", 0.1676, 0.5729, 0], ["Si", "4f", 0.2713, 0.2713, 0]], "relaxed_in": "r²SCAN", "starting_structure": "a calculated one from the Open Quantum Materials Database"}, "ground_state": {"method": "r²SCAN", "program": "dft", "energy_above_hull_meV_per_atom": 93, "magnetic_order": "none"}, "notes_on_the_results": {"notes": ["By Löwdin's projections in the DFT code, Ir's d orbitals hold 8.03 electrons, and dxy + dx²−y² − (dxz + dyz)/2 − dz² is −0.01, with z along the axis of Vzz. These counts move charge from anions to cations, so they compare only between sites with like neighbours, and to about 0.03 electron. A positive imbalance makes Vzz more positive, but uneven p orbitals, which aren't counted, often outweigh it.", "The gradient at Ir is less sure than the known error says.", "At Y and Si, a coarser mesh of k-points may change the gradient by up to a quarter, or by 0.04 × 10²¹ V/m² where it is small.", "Where the asymmetry is near 1, Vzz's sign and axis say little."]}, "run_times": {"this_property": ["r²SCAN single point with electric field gradients (14 atoms, 882 k-points): 42 s on 4 vCPUs (Intel Xeon).", "r²SCAN single point with electric field gradients on a coarser k-mesh as a check (14 atoms, 400 k-points): 72 s on 4 vCPUs (Intel Xeon).", "r²SCAN single point (14 atoms, 400 k-points): 20 s on 4 vCPUs (AMD EPYC).", "Together these used 8.9 vCPU-minutes."]}}